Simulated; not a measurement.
{"formula": "WRh3Ga2", "space_group": "P4/mmm", "property": "plasma frequency and Fermi velocity", "method": {"name": "r²SCAN", "program": "The DFT code and BoltzTraP2 26.3.1", "known_error": "In our tests on 28 metals, its plasma frequencies missed the measured ones by 13% in the median and were mostly too high, most of all in the magnets Fe and FeSn, at 1.7 and 2.6 times the measured."}, "notes": ["BoltzTraP2 interpolated the bands from 588 irreducible k-points. The sums over the Fermi surface are at 300 K, without spin–orbit coupling. The plasma frequency is Drude's, unscreened. All electrons are taken to have one mean free path λ, which isn't calculated. Correlations that make electrons heavier are left out."], "structure": {"cell": {"a": 2.851, "c": 10.227}, "sites": [["W", "1a", 0, 0, 0], ["Rh", "1d", 0.5, 0.5, 0.5], ["Rh", "2h", 0.5, 0.5, 0.1819], ["Ga", "2g", 0, 0, 0.3417]], "relaxed_in": "r²SCAN", "starting_structure": "a calculated one from the Alexandria database"}, "values": {"plasma_frequency_eV": 4.88, "rms_fermi_velocity_1e5_m_per_s": 5.25, "resistivity_times_mean_free_path_1e-16_ohm_m2": 12.9, "lowest_plasma_frequency_eV": 4.62, "highest_plasma_frequency_eV": 5.01, "resistivity_times_mean_free_path_along_best_axis_1e-16_ohm_m2": 12.6, "resistivity_times_mean_free_path_along_worst_axis_1e-16_ohm_m2": 13.7}, "ground_state": {"method": "r²SCAN", "program": "dft", "energy_above_hull_meV_per_atom": 30, "magnetic_order": "none"}, "notes_on_the_results": {"notes": ["The plasma frequency is 5.01 eV in the ab plane and 4.62 along c, with a root mean square of 4.88. On their own k-mesh, these sums have 0.46 states per eV and atom at the Fermi level.", "The resistivity times λ is 12.6 × 10⁻¹⁶ Ω m² in the ab plane and 13.7 along c, with a harmonic mean of 12.9."]}, "run_times": {"this_property": ["r²SCAN single point with band energies, 4 runs (6 atoms, 512 k-points): from 7 s (bands at 98 k-points) to 22 s (bands at 320 k-points) on 4 vCPUs (AMD EPYC), summing to 53 s.", "r²SCAN single point with band energies (6 atoms, 512 k-points, bands at 588 k-points): 7 s on 16 vCPUs (AMD EPYC).", "BoltzTraP2, band interpolation and Boltzmann transport, 3 runs (6 atoms, 8 bands): from 16 s (98 irreducible k-points) to 20 s (243 irreducible k-points) on 4 vCPUs (AMD EPYC), summing to 53 s.", "Together these used 8.9 vCPU-minutes."]}}